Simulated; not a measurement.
{"formula": "MgAu4Bi5", "space_group": "C2/m", "property": "orbital make-up of the electronic states", "method": {"name": "r²SCAN+rVV10, with Löwdin's projections of the states", "program": "our DFT code", "known_error": "In our tests on 61 crystals, our DFT code and VASP agreed within 0.05 eV on a centre and 1 point on a share nine times in ten, but another choice of orbitals often changes a share by 10 to 60% of itself, and typically moves a centre by 0.1 eV, or by 0.3 for an early metal's d and 0.7 for a metal's p."}, "notes": ["Our DFT code projects the states on free atoms' orbitals, made orthogonal by Löwdin's method, and our own script averages over energy, so counts and shares are approximate.", "A shell's centre is the mean energy of the middle 80% of its filled states, over all its element's atoms, and its marks are the means around their 10% and 90% points. Its count includes its share of the bonds, so a formally empty shell has one too.", "Energies are from the Fermi level, and states are counted down to −12 eV, or −17 for Bi 6s and Bi 6p. A shell may have gaps between its marks, so its centre is a mean and needn't be a level. Weight in a distant band can pull a mark far out, and the centre too.", "Densities of states are of both spins, and are converged to about 5%, except beside narrow peaks and in dips. Those at the Fermi level are averaged over about 0.1 eV, so beside a steep edge they take in its tail.", "The rest of the states lies in shells that aren't named, such as most elements' outer s, or in no orbital, as between the atoms. Most metals' empty p shells aren't projected on, so their neighbours' counts and shares take in part of that weight.", "These states are calculated without spin–orbit coupling, which would split Au 5d and Bi 6p."], "caution": "The crystal's structure or ground state is in some doubt; see the notes after the results.", "structure": {"cell": {"a": 17.111, "b": 4.442, "c": 7.345, "beta": 108.74}, "sites": [["Mg", "2a", 0, 0, 0], ["Au", "4i", 0.1567, 0, 0.2659], ["Au", "4i", 0.5101, 0, 0.7838], ["Bi", "2c", 0, 0, 0.5], ["Bi", "4i", 0.3304, 0, -0.0399], ["Bi", "4i", 0.3463, 0, 0.488]], "relaxed_in": "r²SCAN+rVV10", "starting_structure": "a calculated one from the Alexandria database"}, "values": {"filled_shells": {"Au 5d": {"electrons_per_atom": 9.7, "centre_eV": -4.92, "lower_mark_eV": -5.8, "upper_mark_eV": -3.8}, "Bi 6s": {"electrons_per_atom": 1.9, "centre_eV": -11.02, "lower_mark_eV": -12.5, "upper_mark_eV": -5.2}, "Bi 6p": {"electrons_per_atom": 3.3, "centre_eV": -3.02, "lower_mark_eV": -6.3, "upper_mark_eV": -0.6}}, "states_at_the_fermi_level_per_eV_per_atom": 0.31, "mean_states_per_eV_per_atom_in_ranges_from_the_fermi_level": {"−1.5 to 0 eV": 0.42, "−0.3 to 0 eV": 0.27, "0 to 0.3 eV": 0.32, "0 to 1.5 eV": 0.4}, "shares_at_the_fermi_level_percent": {"Bi 6p": 72, "Au 5d": 8, "Bi 6s": 3, "the rest": 18}, "states_at_the_fermi_level_per_eV_per_atom_of_its_element": {"Au 5d": 0.059, "Bi 6s": 0.018, "Bi 6p": 0.44}}, "ground_state": {"method": "r²SCAN+rVV10", "program": "our DFT code", "energy_above_hull_meV_per_atom": 125, "magnetic_order": "none"}, "notes_on_the_results": {"notes": ["Within 1.5 eV of the Fermi level the density of states, per eV and atom and averaged over about 0.1 eV, is highest (0.54) at the upper end of that range. Within 1.5 eV of the Fermi level it is lowest (0.26) at −0.20 eV.", "The remaining notes are on the crystal's structure and ground state.", "The crystal's relaxation moved far from the starting structure."]}, "run_times": {"this_property": ["Our DFT code, r²SCAN+rVV10 single point with density of states (10 atoms, 320 k-points, 2,250-point k-mesh for the density of states): 59 s on 16 vCPUs (AMD EPYC)."]}}